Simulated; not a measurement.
{"formula": "Cu2O3", "space_group": "R-3c", "property": "altermagnetism and spin splitting", "method": {"name": "r²SCAN", "program": "dft", "known_error": "Its classing of a given order agreed with a second analysis for all 137 antiferromagnets in our tests, and r²SCAN overstated the largest splitting by 40% in the one metal that we set against photoemission (Yang et al., arXiv:2405.12575)."}, "notes": ["In the calculated order, spins are opposed in all of the Cu–Cu pairs at 2.63 Å and in none at 2.86 Å. The real crystal's pattern can be another.", "A mean splitting is over a k-mesh with points where symmetry allows no splitting, which in our tests made it typically 5% too low, and can hide most of a small one.", "The search can miss an order that alternates from cell to cell, which would be no altermagnet. In our tests on 166 altermagnets that such a search had put below all other sorts of order, a missed one cut that lead by over 25% in a quarter of them, and lay below the altermagnet in two.", "The remaining notes are on the crystal's structure and ground state.", "r²SCAN can choose the wrong magnetic order, or give one to a crystal that really has none."], "caution": "The crystal's structure or ground state is in some doubt; see the notes after the results.", "structure": {"cell": {"a": 4.915, "c": 13.437}, "sites": [["Cu", "12c", 0, 0, 0.1521], ["O", "18e", 0.3055, 0, 0.25]], "relaxed_in": "r²SCAN", "starting_structure": "a calculated one from the Alexandria database"}, "values": {"is_altermagnet": true, "largest_spin_moment_within_a_sphere_μB": 0.83, "wave_type": "g", "mean_splitting_in_the_top_1_eV_of_filled_states_eV": 0.068, "mean_splitting_in_the_bottom_1_eV_of_empty_states_eV": 0.042, "largest_splitting_in_those_filled_states_eV": 0.399, "is_clearly_below_other_sorts_of_order": true, "best_other_order_less_best_altermagnet_meV_per_magnetic_atom": 23}, "ground_state": {"method": "r²SCAN", "program": "dft", "energy_above_hull_meV_per_atom": 66, "magnetic_order": "antiferromagnetic"}, "notes_on_the_results": {"notes": ["It is an altermagnet, of g-wave type. No translation or inversion takes one spin's atoms to the other's, but a twofold rotation does. So the two spins' bands are split, with a sign that changes across four surfaces through Γ. Of the orders that were searched, the best that isn't an altermagnet lies 23 meV per Cu higher. That compares the best order of each sort on the structure and k-points of the search's rougher runs, and so leaves out what each gains by relaxing.", "The splittings leave out spin–orbit coupling, and are between each band and the same band of the other spin at its k-point. The largest splitting found in the top 1 eV of the filled states is 0.40 eV, between −0.92 and −0.52 eV from the valence top, at a point near k = (0.27, 0.09, 0.64). Bands are paired in order of energy, which understates a splitting where they cross. Here k is in the reciprocal axes of the conventional cell.", "The remaining notes are on the crystal's structure and ground state.", "Without a U, the gap in r²SCAN of a compound with moments on an open d shell can be several times too narrow."]}}